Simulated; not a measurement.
{"formula": "FeCoB", "space_group": "Fmmm", "property": "surface energy and work function", "of": {"face": "(0 0 1)", "terminations": ["Co, with 2 B at 0.60 Å beneath it as cut", "2 Fe, with Co at 1.20 Å beneath it as cut"]}, "method": {"name": "r²SCAN on a slab", "program": "dft", "known_error": "In our r²SCAN tests on four faces of Fe and Ni, work functions were 0.25 to 1.0 eV too low, and Fe's mean surface energy matched measurement; other magnets' are untested."}, "notes": ["The slab was started in the crystal's magnetic order, and no other was tried at the face.", "The surface stress is rough: in our test on one face of a metal, it went from 0.8 to 1.9 N/m with the mesh and the thickness.", "The moments are sizes, for each element's outermost atoms, however deep those lie. Each is within a sphere whose radius is about 0.4 of its atom's shortest bond, so a change in that bond at the face changes the value by that alone.", "The cut breaks 54.3 Fe–Co (2.66 to 2.67 Å), 27.1 Fe–B (2.16 Å) and 6.8 Co–Co (2.39 Å) bonds per nm², for the two new faces together.", "The slab's two sides differ, so its energy and stress are their means, and any pair of numbers is in the order of the terminations.", "The slab is bare and stoichiometric. A learned potential (PET-OMat) chose its cut and starting positions, from which r²SCAN relaxed it, with its middle held. A reconstruction may have been missed, and no other thickness was tried.", "The remaining notes are on the crystal's structure and ground state.", "r²SCAN puts the magnetic metals Cr, Fe and Co too low in energy beside many of their compounds, so one that has been made can seem unstable, most of all where that element is among its competing phases.", "r²SCAN can give a metal moments that are too large, or that the real one lacks, and can choose the wrong order."], "structure": {"cell": {"a": 4.163, "b": 7.084, "c": 7.185}, "sites": [["Fe", "8h", 0, 0.1645, 0], ["Co", "8i", 0, 0, 0.3334], ["B", "8f", 0.25, 0.25, 0.25]], "relaxed_in": "r²SCAN", "starting_structure": "a calculated one from the Materials Project", "slab": {"atoms": 18, "thickness_A": 10.8, "surface_cell": {"a": 4.11, "b": 4.11, "gamma": 119.1}}}, "values": {"mean_surface_energy_J_per_m2": 3.16, "work_function_eV": [4.49, 4.48], "mean_tensile_surface_stress_averaged_over_directions_N_per_m": 2.4, "outer_atoms_move_out_from_slab_middle_A": [{"Co": -0.17}, {"Fe": -0.05}], "moment_within_spheres_of_topmost_atoms_μB": [{"Co": 1.49, "Fe": 2.41}, {"Co": 1.71, "Fe": 2.66}], "their_moment_within_spheres_in_the_crystal_μB": [{"Co": 1.5, "Fe": 2.4}, {"Co": 1.5, "Fe": 2.4}]}, "ground_state": {"method": "r²SCAN", "program": "dft", "energy_above_hull_meV_per_atom": 45, "magnetic_order": "ferromagnetic"}, "run_times": {"this_property": ["The learned potential PET-OMat, first guess at the structure, which DFT may not use (6 atoms): 8 s on 4 vCPUs (Intel Xeon).", "The learned potential PET-OMat, screening and relaxations of candidate slabs, 4 runs (at most 96 atoms): from 33 s (1 face) to 2.1 min (14 faces) on 16 vCPUs, summing to 4.0 min.", "r²SCAN relaxation in a fixed cell (24 atoms, 81 k-points, spin-polarised, cell with vacuum, 4 steps): 5 s on one H100 GPU.", "r²SCAN single point, 3 runs (spin-polarised): from 23 s (6 atoms, 4,116 k-points) to 1.8 min (24 atoms, 196 k-points, cell with vacuum) on 16 vCPUs (AMD EPYC), summing to 3.3 min.", "r²SCAN relaxation in a fixed cell, 4 runs (spin-polarised, cell with vacuum): from 21 s (18 atoms, 81 k-points, 5 steps) to 2.8 min (36 atoms, 45 k-points, 5 steps) on 16 vCPUs, summing to 5.4 min.", "r²SCAN single point, 6 runs (spin-polarised): from 12 s (6 atoms, 3,724 k-points) to 5.2 min (36 atoms, 112 k-points, cell with vacuum) on 16 vCPUs, summing to 8.2 min.", "Together these used 5.6 vCPU-hours and 5 s of an H100.", "These runs were for 5 cuts of its faces together."]}}